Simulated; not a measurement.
{"formula": "Mg3In2S6", "space_group": "P3m1", "property": "spin–orbit splittings at the band edges", "method": {"name": "r²SCAN with spin–orbit coupling", "program": "dft", "known_error": "In our tests on 11 semiconductors with no atom heavier than tellurium, r²SCAN's split-off energies were typically 5% under the measured ones (in Carrier and Wei, arXiv:cond-mat/0403409), while its gaps are usually too narrow, and its spin splittings have had only one test against measurement (Sakano et al., arXiv:1205.3005)."}, "notes": ["The bands, and so the gap, were made self-consistent with spin–orbit coupling, with no atom moved.", "Coordinates of k are in the reciprocal axes of the conventional cell.", "The remaining notes are on the crystal's structure and ground state.", "The gap in r²SCAN+rVV10 is typically 20 to 30% too narrow, by our tests."], "values": {"r²SCAN_gap_without_the_coupling_eV": 1.68, "r²SCAN_gap_with_the_coupling_eV": 1.68, "valence_top_at": "near k = (0.13, 0.14, 0.44)", "conduction_bottom_at": "Γ", "valence_spin_splitting_meV": 8, "conduction_spin_splitting_meV": 0, "conduction_spin_splitting_coefficient_α_eV_Å": "under 0.05"}, "structure": {"cell": {"a": 4.072, "c": 17.593}, "sites": [["Mg", "1a", 0, 0, 0], ["Mg", "1a", 0, 0, 0.3952], ["Mg", "1b", "1/3", "2/3", 0.5726], ["In", "1b", "1/3", "2/3", 0.1909], ["In", "1c", "2/3", "1/3", 0.7864], ["S", "1a", 0, 0, 0.2218], ["S", "1a", 0, 0, 0.5363], ["S", "1a", 0, 0, 0.8636], ["S", "1b", "1/3", "2/3", 0.0452], ["S", "1b", "1/3", "2/3", 0.3572], ["S", "1b", "1/3", "2/3", 0.7146]], "relaxed_in": "r²SCAN+rVV10", "starting_structure": "a calculated one from the Alexandria database"}, "ground_state": {"method": "r²SCAN+rVV10", "program": "dft", "energy_above_hull_meV_per_atom": 106, "magnetic_order": "none"}, "notes_on_the_results": {"notes": ["Without the coupling, neither edge is a threefold level that lies clear of the other bands, so no split-off energy is given.", "Spins at the valence edge: the band's two branches lie 8.0 meV apart. The edge is a valley away from the k-points at which time reversal makes them meet, so it has no linear coefficient.", "Spins at the conduction edge: the band's two branches lie within 1 meV of each other. Near Γ they have no splitting that is linear in k, or one with a coefficient under 0.05 eV Å. The fit gives about 0.030, which is too small to be resolved here."]}, "run_times": {"this_property": ["r²SCAN single point, 2 runs (11 atoms): 6 s (36 k-points) and 13 s (225 k-points) on 4 vCPUs (AMD EPYC).", "r²SCAN single point with band energies, 4 runs (11 atoms, 36 k-points): from 10 s (bands at 21 k-points) to 16 s (bands at 45 k-points) on 4 vCPUs (AMD EPYC), summing to 53 s.", "r²SCAN+SOC single point with band energies (11 atoms, 36 k-points, with a search for the band edges over many further k-points): 21 s on 16 vCPUs (AMD EPYC).", "Together these used 10 vCPU-minutes."]}}